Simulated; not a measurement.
{"formula": "TiO2", "space_group": "P4_2/mnm", "property": "relaxed structure and ground state", "method": {"name": "r²SCAN", "program": "ABINIT 10.8.3", "in_general": "The crystal is relaxed with density functional theory in ABINIT, a plane-wave PAW code, using r²SCAN, a meta-GGA functional, with spin. DFT starts from a learned potential's guess (PET-MAD or PET-OMat) where that lies near the starting structure, and from the starting structure too where the guess goes far. A few collinear magnetic orders are tried wherever a moment survives, and the relaxation keeps the starting symmetry unless such an order lowers it. All this is at 0 K, for perfectly ordered crystals, without zero-point energy, spin–orbit coupling, a Hubbard U or long-range dispersion forces. ABINIT's PAW files are the JTH set, which was made with PBE.", "caveats": ["With this program's PAW files, the formation energies of some oxides, nitrides and fluorides lay 0.04 to 0.07 eV per atom from another program's in tests."]}, "structure": {"cell": {"a": 4.602, "c": 2.959}, "sites": [["Ti", "2a", 0, 0, 0], ["O", "4f", 0.3046, 0.3046, 0]], "relaxed_in": "r²SCAN", "starting_structure": "a measured one from the Crystallography Open Database", "before_relaxation": {"space_group": "P4_2/mnm", "cell": {"a": 4.592, "c": 2.957}, "sites": [["Ti", "2a", 0, 0, 0], ["O", "4f", 0.305, 0.305, 0]]}}, "values": {"volume_Å3_per_atom": 10.44, "density_g_per_cm3": 4.23, "formation_energy_eV_per_atom": -3.299, "band_gap_eV": 2.21, "least_direct_gap_eV": 2.21, "magnetic_order": "none"}, "measured": ["Measured at 300 K: a = 4.592 Å and c = 2.957 Å (Swope et al., American Mineralogist 80, 448, 1995; COD 9001681). The relaxed volume is 0.5% larger. In the measured cell, the relaxed fractional coordinates put every atom within 0.01 Å of its measured place."], "notes_on_the_results": {"notes": ["Relaxed TiO₂: space group P4_2/mnm, 6 atoms in the primitive cell, 10.44 Å³ per atom, 4.23 g/cm³", "Neighbours: Ti has 6 O (4 at 1.95 and 2 at 1.98 Å) [TiO₆ octahedron, angles 81 to 99°]. O has 3 Ti (2 at 1.95 and 1 at 1.98 Å). The shortest Ti–Ti distance is 2.96 Å.", "Formation energy: −3.299 eV per atom, from ω-Ti (space group P6/mmm, lower in r²SCAN than its usual form) and O₂ molecules.", "Magnetism: no moments survive from a start with parallel spins.", "Band gap (r²SCAN): 2.21 eV, direct, at Γ."]}, "run_times": {"this_calculation": ["ABINIT, r²SCAN single point, 2 runs (6 atoms): 41 s (300 k-points) and 56 s (72 k-points, spin-polarised, light settings) on 16 vCPUs (Intel Xeon).", "The learned potential PET-OMat, finite-difference Hessian to precondition DFT's relaxation (6 atoms): 11 s on 4 vCPUs (AMD EPYC).", "ABINIT, r²SCAN relaxation (6 atoms, 72 k-points, 2 steps): 32 s on 16 vCPUs (Intel Xeon).", "ABINIT, r²SCAN single point with band energies (6 atoms, 144 k-points, bands at 119 k-points): 59 s on 16 vCPUs (Intel Xeon).", "Together these used 51 vCPU-minutes."]}}